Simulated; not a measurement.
{"formula": "FePt5", "space_group": "P-62m", "property": "orbital make-up of the electronic states", "method": {"name": "r²SCAN, with Löwdin's projections of the states", "program": "our DFT code", "known_error": "In our tests on 61 crystals, our DFT code and VASP agreed within 0.05 eV on a centre and 1 point on a share nine times in ten, but another choice of orbitals often changes a share by 10 to 60% of itself, and typically moves a centre by 0.1 eV, or by 0.3 for an early metal's d and 0.7 for a metal's p."}, "notes": ["Our DFT code projects the states on free atoms' orbitals, made orthogonal by Löwdin's method, and our own script averages over energy, so counts and shares are approximate.", "A shell's centre is the mean energy of the middle 80% of its filled states, over all its element's atoms, and its marks are the means around their 10% and 90% points. Its count includes its share of the bonds, so a formally empty shell has one too.", "Energies are from the Fermi level, and states are counted down to −12 eV. A shell may have gaps between its marks, so its centre is a mean and needn't be a level. Weight in a distant band can pull a mark far out, and the centre too.", "Densities of states are of both spins, and are converged to about 5%, except beside narrow peaks and in dips. Those at the Fermi level are averaged over about 0.1 eV, so beside a steep edge they take in its tail.", "The rest of the states lies in shells that aren't named, such as most elements' outer s, or in no orbital, as between the atoms. Most metals' empty p shells aren't projected on, so their neighbours' counts and shares take in part of that weight.", "These states are calculated without spin–orbit coupling, which would split Pt 5d.", "The remaining notes are on the crystal's structure and ground state.", "r²SCAN puts the magnetic metals Cr, Fe and Co too low in energy beside many of their compounds, so one that has been made can seem unstable, most of all where that element is among its competing phases.", "r²SCAN can give a metal moments that are too large, or that the real one lacks, and can choose the wrong order."], "structure": {"cell": {"a": 4.789, "c": 4.523}, "sites": [["Fe", "1a", 0, 0, 0], ["Pt", "2c", "1/3", "2/3", 0], ["Pt", "3g", 0.3325, 0, 0.5]], "relaxed_in": "r²SCAN", "starting_structure": "a calculated one from the Alexandria database"}, "values": {"filled_shells": {"Fe 3d": {"electrons_per_atom": 6.4, "centre_eV": -3.91, "lower_mark_eV": -5.8, "upper_mark_eV": -1.2}, "Pt 5d": {"electrons_per_atom": 9.0, "centre_eV": -3.45, "lower_mark_eV": -6.2, "upper_mark_eV": -0.7}}, "states_at_the_fermi_level_per_eV_per_atom": 0.68, "mean_states_per_eV_per_atom_in_ranges_from_the_fermi_level": {"−1.5 to 0 eV": 1.23, "−0.3 to 0 eV": 0.96, "0 to 0.3 eV": 0.57, "0 to 1.5 eV": 0.79}, "shares_at_the_fermi_level_percent": {"Pt 5d": 81, "Fe 3d": 9, "the rest": 10}, "states_at_the_fermi_level_per_eV_per_atom_of_its_element": {"Fe 3d": 0.35, "Pt 5d": 0.66}}, "ground_state": {"method": "r²SCAN", "program": "our DFT code", "energy_above_hull_meV_per_atom": 82, "magnetic_order": "ferromagnetic"}, "notes_on_the_results": {"notes": ["Within 1.5 eV of the Fermi level the density of states, per eV and atom and averaged over about 0.1 eV, is highest (1.45) at −0.40 eV. Within 1.5 eV of the Fermi level it is lowest (0.40) at the upper end of that range.", "The remaining notes are on the crystal's structure and ground state.", "The crystal lies 82 meV per atom above another structure of this formula, one from OQMD in space group Cmmm."]}, "run_times": {"this_property": ["Our DFT code, r²SCAN single point with density of states (6 atoms, 648 k-points, 3,840-point k-mesh for the density of states, spin-polarised): 36 s on 16 vCPUs (AMD EPYC)."]}}